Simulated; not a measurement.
{"formula": "C14H20CuN4O12Zn", "space_group": "P-1", "property": "refractive index and optical absorption", "method": {"name": "r²SCAN+rVV10 by independent particles, moved to HSE06's gap, without excitons, local fields, phonons or spin–orbit coupling", "program": "dft", "known_error": "We have no test on magnets, and in our tests on 54 other crystals with direct gaps over 1.2 eV, it missed the refractive index measured below the gap by 3% on average."}, "notes": ["The onsets share the error of HSE06's gap. In our tests on nine magnetic oxides of copper, HSE06's gap was always wider than the measured one, by 1.4 eV on average.", "Coordinates of k are in the reciprocal axes of the conventional cell.", "The remaining notes are on the crystal's structure and ground state.", "r²SCAN binds monovalent Cu in oxides too weakly against divalent Cu and the metal, by about 0.1 eV for each Cu atom in our test against measurement. So it makes Cu₂O unstable against CuO and Cu, though the real one is stable.", "Without a U, the gap in r²SCAN+rVV10 of a compound with moments on an open d shell can be several times too narrow.", "r²SCAN+rVV10 can choose the wrong magnetic order, or give one to a crystal that really has none."], "caution": "Some of these results are doubtful; see the notes after them.", "structure": {"cell": {"a": 7.045, "b": 8.315, "c": 9.229, "alpha": 102.93, "beta": 105.85, "gamma": 108.4}, "sites": [["N", "2i", -0.005, 0.7505, 0.9555], ["N", "2i", 0.3148, 0.1204, 0.0401], ["H", "2i", -0.0056, 0.7068, 0.8427], ["H", "2i", 0.1284, 0.7522, 0.0353], ["H", "2i", 0.179, 0.3493, 0.9107], ["H", "2i", 0.2464, 0.5116, 0.099], ["H", "2i", 0.2698, 0.3685, 0.4343], ["H", "2i", 0.3233, 0.5516, 0.4033], ["H", "2i", 0.3333, 0.0908, 0.933], ["H", "2i", 0.4067, 0.0742, 0.1118], ["H", "2i", 0.4235, 0.3481, 0.2401], ["H", "2i", 0.5342, 0.3913, 0.0966], ["Cu", "1a", 0, 0, 0], ["Zn", "1g", 0, 0.5, 0.5], ["C", "2i", 0.1054, 0.8215, 0.4388], ["C", "2i", 0.1515, 0.986, 0.3973], ["C", "2i", 0.2054, 0.3695, 0.0368], ["C", "2i", 0.2575, 0.8635, 0.5987], ["C", "2i", 0.3434, 0.1263, 0.5329], ["C", "2i", 0.3866, 0.3172, 0.112], ["C", "2i", 0.4074, 0.0522, 0.6596], ["O", "2i", 0.0403, 0.3326, 0.6401], ["O", "2i", 0.0504, 0.0098, 0.2772], ["O", "2i", 0.2018, 0.4443, 0.392], ["O", "2i", 0.2505, 0.7497, 0.6682], ["O", "2i", 0.43, 0.2842, 0.5379], ["O", "2i", 0.4454, 0.8664, 0.2065]], "relaxed_in": "r²SCAN+rVV10", "starting_structure": "a measured one from the Crystallography Open Database"}, "values": {"refractive_index_at_long_wavelengths": 1.86, "electronic_permittivity": 3.46, "refractive_index_at_589_nm": 1.98, "refractive_index_at_589_nm_by_polarisation": {"at 28° from a": 1.57, "at 63° from b": 2.15, "at 39° from b": 2.16}, "birefringence_at_long_wavelengths": 0.46, "birefringence_at_589_nm": 0.587, "abbe_number": null, "onset_of_direct_absorption_at_1_per_μm_eV": 3.22, "onset_above_band_gap_eV": 0.6, "onset_of_direct_absorption_at_10_per_μm_eV": 3.36, "direct_absorption_at_589_nm_per_μm": 0, "efficiency_of_an_ideal_solar_cell_0.5_μm_thick_by_direct_absorption_percent": 3.5}, "ground_state": {"method": "r²SCAN+rVV10", "program": "dft", "energy_above_hull_meV_per_atom": 200, "magnetic_order": "ferromagnetic", "kind_of_order_is_decided_in_this_method": false}, "notes_on_the_results": {"notes": ["Every transition is moved up by 1.37 eV, which makes the least direct gap 2.67 eV, as in HSE06. The band gap in HSE06 is 2.62 eV, and without phonons nothing is absorbed between the two.", "The transition across r²SCAN+rVV10's least direct gap, at a point near k = (−0.32, 0.06, 0.41), is forbidden or nearly so: its Kane energy 2|p|²/m is under 0.01 eV. The first transition at that point whose mean Kane energy is 1 eV or more lies 0.86 eV higher.", "Direct absorption that is under 1 per μm, but can still matter in a thick piece, begins at the least direct gap of 2.67 eV.", "Some polarisation reaches 1 per μm at 2.71 eV, but from 2.75 to 3.20 eV none does, and only at 3.47 eV do they all. The first polarisation lies nearly perpendicular to the ab plane and the last at 34° from a, 59° apart. In between, the strongest absorption falls back to 0.08 per μm, at 2.99 eV.", "Up to 10 eV, the mean ε₂, smoothed, has 5 peaks, of which the lowest in energy and the most prominent are 6.6 at 3.9 eV, 0.49 at 5.7 eV, 1.1 at 6.2 eV and 2.5 at 7.2 eV.", "The mean index rises by 0.1259 from 656 to 486 nm, for an Abbe number of 7.8, which doesn't count, since the crystal absorbs at or near those wavelengths.", "Sunlight (AM1.5G) offers 4.8 mA/cm² above the band gap of 2.62 eV, of which a film 500 nm thick on a mirror, with no reflection at its front, absorbs 1.7 by direct transitions. With only the radiative loss of a perfect absorber with that gap, a film's efficiency would be 3.5%. That is as uncertain as the absorption near the edge.", "The shift exceeds the gap that it corrects, so the strength of the absorption near the edge is uncertain. Where that absorption is strong, the index is uncertain too, even at long wavelengths. In a magnet one shift for all transitions is crude, and those within an ion's own shell, which colour many such crystals, are missing. Local fields would lower the index and the absorption most for light polarised perpendicular to its chains.", "A weaker band lies below the main absorption, and the onset at 1 per μm may be either's.", "The remaining notes are on the crystal's structure and ground state.", "The magnetic order is undecided, since the lowest states are too close to rank with confidence. The spins lie 7.0 Å or more apart and hardly couple, so they would be paramagnetic at all but the lowest temperatures."]}, "run_times": {"this_property": ["HSE06 single point with band energies (52 atoms, 18 k-points, bands at 7 k-points, spin-polarised): 1.8 min on 16 vCPUs (AMD EPYC).", "r²SCAN+rVV10 single point with independent-particle optics, 2 runs (52 atoms, 96 k-points, spin-polarised): 1.9 min (1 k-point for the optics, 62 empty bands) and 29 min (118 empty bands) on 16 vCPUs (AMD EPYC).", "Together these used 8.7 vCPU-hours."]}}